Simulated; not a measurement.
{"formula": "AgCrTiS4", "space_group": "P2_1/m", "property": "magnetic ground state among collinear orders", "method": {"name": "r²SCAN", "program": "dft", "known_error": "On metals of V to Ni other than oxides and halides in our tests, it told rightly whether a magnet has a net moment or is an antiferromagnet in 82 of 96, made strong magnets' net moments 14% too large on average, and gave moments to 13 of 22 that have no magnetic order. Its competing phases and elements may have used any of our builds. Put on one zero, their energies agreed within 0.13 meV per atom in nine of ten, but about one magnetic run in fifty ended in another state."}, "notes": ["The moments are spins alone, and a site's is that within a sphere whose radius is about 0.4 of its atom's shortest bond.", "A label such as S3 counts that element's sites, in the structure's order.", "Plain r²SCAN's moments in the antiferromagnetic metals that we tested were about right where the measured ones are large, but 1 to 2 μB too high where those are about 2 μB or less. Plain r²SCAN also gives moments, small or large, to many metals that have no magnetic order.", "Without a U, r²SCAN can turn an insulating sulfide or selenide with moments into a metal, as r²SCAN did GaV₄S₈ in our tests, though most such metals had no gap in HSE06 either."], "caution": "Some of these results are doubtful; see the notes after them.", "values": {"magnetic_order": "antiferromagnetic", "kind_of_order_is_decided_in_this_method": true, "net_moment_μB_per_formula_unit": 0.0, "site_moments_μB": {"Cr": [2.61, -2.61], "S3": [0.06, -0.06]}, "list_of_orders": [{"order": "parallel spins", "energy_meV_per_magnetic_atom": 0}, {"order": "spins opposed in none of the Cr–Cr pairs at 3.33 Å, none at 3.59 Å and all at 12.76 Å", "energy_meV_per_magnetic_atom": 1.2}, {"order": "the ground state's order (spins opposed in all of the Cr–Cr pairs at 3.33 Å, none at 3.59 Å and none at 12.76 Å)", "energy_meV_per_magnetic_atom": 2.6}, {"order": "spins opposed in all of the Cr–Cr pairs at 3.33 Å, none at 3.59 Å and all at 12.76 Å", "energy_meV_per_magnetic_atom": 3.4}]}, "structure": {"cell": {"a": 5.931, "b": 3.47, "c": 12.778, "beta": 91.78}, "sites": [["Ag", "2e", 0.2297, 0.25, 0.2607], ["Cr", "2e", 0.2691, 0.25, 0.5052], ["Ti", "2e", 0.2481, 0.25, 0.9963], ["S", "2e", 0.5776, 0.25, 0.3885], ["S", "2e", 0.5776, 0.25, 0.8904], ["S", "2e", 0.9207, 0.25, 0.5981], ["S", "2e", 0.9231, 0.25, 0.112]], "relaxed_in": "r²SCAN", "starting_structure": "a calculated one from the Alexandria database"}, "ground_state": {"method": "r²SCAN", "program": "dft", "energy_above_hull_meV_per_atom": 44}, "notes_on_the_results": {"notes": ["By their coarse meshes of k-points, the list's energies can be several meV off.", "Another structure of this formula, one from the Materials Project in space group I2_12_12_1, lies 40 meV per atom below the crystal.", "Spins are opposed in all of the Cr–Cr pairs at 3.25 Å and in none at 3.47 Å. The spins form (100) layers 2.7 to 3.2 Å apart, two up and two down.", "This is the lowest state found from 14 collinear starts. The list's distances and energies, per Cr, are from rougher runs with fewer k-points, on the structure relaxed from parallel spins. With the two compared states relaxed and with the full k-points, this state lies 7.2 meV per Cr below parallel spins. The list leaves out further states, from +20 up."]}}